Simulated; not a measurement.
{"series": "Capture at the levels of Al_Hf in polar orthorhombic HfO₂", "what_changes": "the charge", "about": "These values are gathered from the members' own records, and the series may have further members that aren't given here. A pair of members is compared in the methods that have both. The methods disagree on it if two put it in opposite orders, each by more than any stated margin, and it's otherwise too close to tell if one is within that margin. Signs are counted likewise. A percentage is null where the mean size is within the margin. Agreement between methods doesn't show that they're right.", "quantities": [{"quantity": "the level above the valence band, in eV", "methods_and_checks": ["DFT, in supercells of 120 to 224 sites, with the screened hybrid HSE06, r²SCAN with 1/ε∞ of exact exchange (DD-r²SCAN), the middle-range hybrid HISS and plain r²SCAN. Each has its own band edges and its own curves, along the line between the two charges' minima. A small v is a vacancy. HSE06's levels passed their lab check, missing 55 measured ones, mostly in Si, Ge and GaN, by 0.13 eV on average (10% of the gap), while HISS's and r²SCAN's failed it. HSE06's differences within a host missed by 0.14 eV, nearly their own mean size, its only three in oxides were about 0.4 eV too shallow, and no gate oxide or silicon nitride was checked."], "members": [{"member": "(+1/0)", "note": "Its own record has further notes. It's outside the gap in r²SCAN. The search for starts, in HSE06 or r²SCAN, met a state well under its own lowest Al_Hf(+1), at this charge or another, in which the host had rearranged further or another defect had formed. That state wasn't taken as a start. The search for starts, in HSE06 or r²SCAN, met a state well under its own lowest Al_Hf(0), at this charge or another, in which the host had rearranged further or another defect had formed. That state wasn't taken as a start.", "HSE06": 0.49, "DD-r²SCAN": 0.93, "HISS": 1.01, "r²SCAN": -0.15}, {"member": "(0/-1)", "note": "Its own record has further notes. The search for starts, in HSE06 or r²SCAN, met a state well under its own lowest Al_Hf(0), at this charge or another, in which the host had rearranged further or another defect had formed. That state wasn't taken as a start.", "HSE06": 1.03, "DD-r²SCAN": 1.5, "HISS": 1.6, "r²SCAN": 0.36}], "agreement": {"margin": 0.03, "all methods": {"on_each_pair's_order": {"disagree": 0}}, "DD-r²SCAN against HSE06": {"on_each_member's_sign": {"agree": 2, "disagree": 0}, "on_each_pair's_order": {"disagree": 0}, "mean_difference": 0.455, "mean_absolute_difference_as_percent_of_the_mean_size": 59.9, "mean_absolute_difference_in_changes_between_members_as_percent_of_their_mean_size": 5.6}, "HISS against HSE06": {"on_each_member's_sign": {"agree": 2, "disagree": 0}, "on_each_pair's_order": {"disagree": 0}, "mean_difference": 0.545, "mean_absolute_difference_as_percent_of_the_mean_size": 71.7, "mean_absolute_difference_in_changes_between_members_as_percent_of_their_mean_size": 9.3}, "r²SCAN against HSE06": {"on_each_pair's_order": {"disagree": 0}, "mean_difference": -0.655, "mean_absolute_difference_as_percent_of_the_mean_size": 86.2, "mean_absolute_difference_in_changes_between_members_as_percent_of_their_mean_size": 5.6}}}, {"quantity": "the mean of the two charges' relaxation energies, in eV", "methods_and_checks": ["DFT, in supercells of 120 to 224 sites, with the screened hybrid HSE06, r²SCAN with 1/ε∞ of exact exchange (DD-r²SCAN), the middle-range hybrid HISS and plain r²SCAN. Each has its own band edges and its own curves, along the line between the two charges' minima. A small v is a vacancy. These missed their lab check: 20 in HSE06, mostly in GaN, were too large by 0.17 eV on average (53% of their mean), as an offset and not a factor, though changes within a host were good to 28%."], "members": [{"member": "(+1/0)", "note": "Its own record has further notes. HSE06's, DD-r²SCAN's and r²SCAN's rest on an extended curve.", "HSE06": 1.19, "DD-r²SCAN": 1.31, "HISS": 1.43}, {"member": "(0/-1)", "note": "Its own record has further notes. HSE06's and r²SCAN's rest on an extended curve.", "HSE06": 1.38, "DD-r²SCAN": 1.46, "HISS": 1.59, "r²SCAN": 1.11}]}, {"quantity": "the classical barrier to capturing a hole, in eV, where the level is in the gap and the curves give one under 2.5", "methods_and_checks": ["DFT, in supercells of 120 to 224 sites, with the screened hybrid HSE06, r²SCAN with 1/ε∞ of exact exchange (DD-r²SCAN), the middle-range hybrid HISS and plain r²SCAN. Each has its own band edges and its own curves, along the line between the two charges' minima. A small v is a vacancy. These missed their lab check: half of 16 in HSE06 were 0.12 to 2.3 eV where the measured activation energy is under 0.09, so a high one doesn't show that the real capture is slow."], "members": [{"member": "(+1/0)", "note": "Its own record has further notes. DD-r²SCAN's rests on an extended curve.", "DD-r²SCAN": 0.02, "HISS": 0.03}, {"member": "(0/-1)", "note": "Its own record has further notes. HSE06's, DD-r²SCAN's and r²SCAN's rest on an extended curve.", "HSE06": 0.01, "DD-r²SCAN": 0.0, "HISS": 0.0}]}]}